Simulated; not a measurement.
{"formula": "CaMgPt2", "space_group": "Pmmm", "property": "Bader charges", "method": {"name": "r²SCAN, with Bader's analysis of the density", "program": "our DFT code", "known_error": "In our tests on over 100 crystals, our DFT code's and VASP's mean charges of an element differed by 0.01 e in the median, and by about 0.3 e at most, in perchlorates, where our DFT code's match a calculation with all the electrons."}, "notes": ["A Bader charge is not an oxidation state: in a salt it's usually smaller, and in an alloy it also counts how the atoms share the space.", "Our own script averages the atoms' charges, and gives any maximum of the density on a bond between two like atoms of a non-metal or metalloid to those atoms.", "Electrons between the atoms, as in an electride, count as an atom's unless the density has a maximum there.", "The values leave out spin–orbit coupling."], "structure": {"cell": {"a": 3.05, "b": 3.447, "c": 6.859}, "sites": [["Ca", "1a", 0, 0, 0], ["Mg", "1c", 0, 0, 0.5], ["Pt", "2t", 0.5, 0.5, 0.2831]], "relaxed_in": "r²SCAN", "starting_structure": "a calculated one from the Alexandria database"}, "values": {"mean_charges_e": {"Ca": 1.35, "Mg": 1.63, "Pt": -1.49}, "mean_basin_volumes_Å3": {"Ca": 12.3, "Mg": 5.3, "Pt": 27.3}}, "ground_state": {"method": "r²SCAN", "program": "our DFT code", "energy_above_hull_meV_per_atom": 93, "magnetic_order": "none"}, "run_times": {"this_property": ["Our DFT code, r²SCAN single point with Bader charges (4 atoms, 2,912 k-points): 20 s on 4 vCPUs (AMD EPYC)."]}}